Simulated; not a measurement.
{"formula": "TiAs", "space_group": "P6_3/mmc", "property": "pair of antisites", "of": {"defect": "As and Ti on each other's sites", "charge": 0}, "method": {"name": "r²SCAN supercell, relaxed in a fixed cell", "program": "dft", "known_error": "It wasn't checked against measurement; in our tests larger cells changed it by up to 0.52 eV, and may change it by more where the two atoms aren't neighbours or leave their sites."}, "notes": ["Two nearby atoms of unlike elements, from among As and Ti, were exchanged in a supercell of 56 atoms that repeats every 9.6 Å, and all atoms were relaxed in the fixed cell.", "An element's sites are numbered in the order in which the structure lists them."], "structure": {"cell": {"a": 3.643, "c": 12.026}, "sites": [["Ti", "4f", "1/3", "2/3", 0.6175], ["As", "2a", 0, 0, 0], ["As", "2c", "1/3", "2/3", 0.25]], "relaxed_in": "r²SCAN", "starting_structure": "a calculated one from the Materials Project"}, "values": {"energy_to_exchange_two_nearby_atoms_eV": 6.12}, "ground_state": {"method": "r²SCAN", "program": "dft", "energy_above_hull_meV_per_atom": 0, "magnetic_order": "none"}, "notes_on_the_results": {"notes": ["The cheapest pair that stays exchanged is As1–Ti (2.53 Å), whose exchange takes 6.12 eV.", "The mean distance to the atoms that were nearest to each site goes from 2.53 to 2.86 Å with Ti on As1's site (5 Ti and 1 As, which end at 2.38 to 3.28 Å) and from 2.59 to 2.77 Å with As on Ti's site (1 Ti and 5 As, which end at 2.38 to 3.18 Å). Those atoms are each site's nearest before the swap, and needn't be so afterwards. The distances that shorten by 0.4 Å or more, to under 3.6 Å, are 3 As–Ti from 3.65 to 2.67 Å, 1 As–Ti from 3.19 to 2.66 Å, 1 Ti–Ti from 4.44 to 3.27 Å, 2 As–Ti from 3.64 to 2.97 Å and 1 As–As from 4.50 to 3.57 Å. In all, 1 As and 1 Ti move by 1.0 to 1.2 Å.", "The exchanged atoms' moments: Ti +0.6 μB, against +0.0 on its own site. Each is counted in a sphere whose size follows the atom's shortest bond, so part of a change can come from that. It has a moment of 1.38 μB.", "A learned potential (PET-OMat) gave DFT its first guesses, and found no other low minimum by pushing the atoms around this pair, leaving aside any in which it goes back. Also relaxed: As2–Ti (4.42 Å) from a pushed guess, 0.79 eV higher; As2–Ti (4.50 Å) from its first guess, 0.95 eV higher; As2–Ti (4.50 Å) from a pushed guess, 1.01 eV higher; As2–Ti (4.42 Å) from its first guess, 1.50 eV higher. Part of that comparison is only on the relaxation's coarser k-points. As2–Ti (2.64 Å) doesn't count, since on relaxing one of the two atoms goes back to its own site. But the exchange of As2–Ti (2.64 Å) then leaves another defect, with an atom of Ti 2.4 Å from the nearest Ti site. That takes only about 3.9 eV, on the relaxation's k-points and with no further check, so the crystal may disorder more easily than its swap suggests."]}, "run_times": {"this_property": ["The learned potential PET-OMat, relaxations of a supercell with an antisite pair, 2 runs (56 atoms, 2 defect positions): 38 to 43 s each on 16 vCPUs (AMD EPYC).", "r²SCAN relaxation in a fixed cell, 10 runs (56 atoms, 3×3×3 k-mesh): from 74 s (5 steps) to 6.1 min (spin-polarised, 6 steps) on 16 vCPUs (AMD EPYC), summing to 29 min.", "r²SCAN single point, 12 runs (56 atoms): from 1.8 min (3×3×3 k-mesh, spin-polarised) to 13 min (180 k-points, spin-polarised) on 16 vCPUs (AMD EPYC), summing to 63 min.", "r²SCAN single point, 2 runs (8 atoms): 9 s (189 k-points) and 21 s (1,260 k-points) on 4 vCPUs (AMD EPYC).", "Together these used 25 vCPU-hours.", "Its runs, timed or not, include those on the perfect crystal."]}}